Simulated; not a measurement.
{"step": "MoO2Br2* → MoO2Br* + Br*", "covered_by": "I*, 8 in the cell, or 5.9 a nm²", "face": "Mo₃Si(110)", "about": "Part of a network of reactions for the thermal atomic layer deposition of Mo3Si on itself. The slab was cut from the crystal at rev-vdW-DF2's lattice (a = 4.891 Å), and is 6.7 Å thick, with its lowest 44% of atoms held and Si outermost. In rev-vdW-DF2 it had the lowest surface energy of 15 endings of 5 low-index faces that aren't polar, each in its smallest cell, at chemical potentials midway between those of the film's equilibria with its two neighbouring solids. In rev-vdW-DF2's tests of this slab with Cl, CO and an adatom, a finer k-mesh than the energies' moved an energy of adsorption by up to 0.008 eV (0.5%), a wider cell (where the site was the same) by 0.005 eV (0.3%), and more held layers by 0.05 eV (3.1%), where the percentages are of those energies' mean size.", "method": "Plane-wave PAW DFT in our DFT code. rev-vdW-DF2 made the structures and vibrations, from starts that learned potentials proposed, and r²SCAN+rVV10, optB88-vdW and RPBE are single points on those structures. optB88-vdW is close kin to rev-vdW-DF2, so their agreement shows little. RPBE has no dispersion, so it binds large fragments too weakly, to the slab and to each other. A star marks what is adsorbed. Energies are electronic, with no zero-point energy unless they say so. PET-MAD ran with D3 dispersion. The slab is Mo48Si24, with its lowest 32 atoms held, in a cell of 1.35 nm² by 22.5 Å, with a dipole correction. Its k-mesh is 2×2 shifted for structures and 3×3 shifted for energies, which are extrapolated from a Gaussian smearing of 0.2 eV. Each energy had a search for lower electronic states. rev-vdW-DF2's also tested for a magnet, and the other methods have spin only where it found one. In a bond or a structure the slab's atoms are marked (s) and the layer's (l), and z is from the slab's highest atom under the layer alone. Atoms count as bonded within 1.22 times the sum of their covalent radii plus 0.1 Å, and hollows of different stacking aren't told apart. Wavenumbers are with the slab held still, so by the reduced mass the stretch of a bond to one of its atoms is too low, by up to about half where that atom is much the lighter. The layer is held still too, so the stretch of a heavy atom's bond to one of its light atoms can be several times too low. The layer's copies are spectators, and whatever the equation names is added to them. Every structure has that same count, which stay whole on the slab but are arranged anew, and its energy is taken against the layer alone, as its own search arranged it, which needn't be the lowest way. What is added can squeeze the spectators into the rest of a small cell, which can cost more than on a wide face at this coverage. Only a metal atom that is added, bare or in a complex, may bond to spectators, and not if one of its ligands is their like. Any other bond to one counts as another species, and so as another step. Whether such a layer would form, or last at a process's temperature, isn't tested here. Each reactant and product is at its lowest found, in a cell of its own with the whole layer. But MoO2Br2* was sought by landing the free molecule, so a lower form may lie behind a barrier. A path may pass through such a form, and the values still count from the given one.", "the_layer_alone_in_rev-vdW-DF2": {"copies_by_their_bonds": {"I to 1 Mo and 1 Si": 8}}, "search": "The learned potential PET-MAD began 18 scans and 40 guesses with the bonds half made, tried tops in 64 further arrangements of the spectators, and refined the lowest. Another search began from a low pose of MoO2Br2* that DFT had relaxed, and DFT also tried pulling that apart. DFT tried only the lowest few paths, and a lower one may exist. Moves between sites, of the spectators too, are taken to be faster than the step.", "known_errors": ["Against 15 barriers of small molecules on Ru, Rh, Ir and NiAl, derived from measurements (three are those of functionals that match molecular beams, one of them RPBE), the mean absolute error was 0.41 eV (46% of the mean size) in rev-vdW-DF2, 0.50 (55%) in r²SCAN+rVV10, 0.35 (39%) in optB88-vdW and 0.16 (18%) in RPBE. On average rev-vdW-DF2 put the 7 from the gas 0.56 eV (77%) too low, the 5 splittings on the surface 0.29 eV (31%) too low and the 3 recombinations 0.28 eV (22%) too high. In rev-vdW-DF2, 29 differences between them of over 0.2 eV (0.87 on average) were 58% off, and 86% had the right sign. So rev-vdW-DF2 missed our pass mark (0.2 eV and 25%, with differences under 50% off and 85% right in sign). RPBE met it. Trends between faces are barely tested. No measured case had a halogen, a precursor or a large ligand, or was on Mo or a silicide.", "In all 26 whole reactions that were checked against tabulated enthalpies (of metal halides, carbonyls and RuO₄), all four methods put the way from the gaseous precursor to the film too far uphill, by a mean 1.6 to 1.9 eV a molecule (47% to 57% of the mean size). Their spread doesn't show this error, and how it's shared among the steps is unknown.", "That check is of clean faces. Among spectators only two values were checked, water's binding among O on Ru and CO's barrier to burning among O on Rh (with 0.44 of a layer, against the measured 0.5), and the mean absolute error was 0.18 eV (20% of the mean size) in rev-vdW-DF2, 0.33 (37%) in r²SCAN+rVV10, 0.18 (21%) in optB88-vdW and 0.27 (30%) in RPBE. These are too few for a pass.", "A lower arrangement may exist. A fragment that is no step's reactant has seldom had such a start.", "Of 161 random states and tops on covered faces, a search twice as long from another seed found one lower by over 0.1 eV for 29 (18%), by 1.12 eV at most, and only a higher one for 25. It found one for 1 of the 2 that had none.", "In 14 random cases with no spin in the narrower cells, VASP's r²SCAN+rVV10 gave the saddles' heights over their two ends within 0.008 eV of this program's on average (1.0% of their mean size), and 0.04 eV at worst."], "outcome": "On the lowest proposed path DFT couldn't converge this step's saddle, so the barrier is only an estimate, which may be too high or too low. The top is no stationary point: DFT relaxed it with its reacting coordinates held where PET-MAD's path was highest, and with springs on any other bond within the adsorbate that was about to part. ", "top_above_the_reactants_eV": {"clean": {"rev-vdW-DF2": 0.5, "r²SCAN+rVV10": 0.57, "optB88-vdW": 0.48, "RPBE": 0.26}}, "top_above_the_free_molecule_eV": {"clean": {"rev-vdW-DF2": -2.88, "r²SCAN+rVV10": -3.05, "optB88-vdW": -2.86, "RPBE": -1.06}}, "entrance": "PET-MAD pressed the molecule through the layer onto the slab and lifted it off in several ways, and DFT relaxed only the highest point of the lowest one or two, with the height of its centre held and springs that keep its bonds from stretching far, which can raise it. A point whose layer then moved by over 0.8 Å is passed over, so the easiest way in may be lower. It lay 1.7 Å from the slab, and at -0.03 eV against the free molecule in rev-vdW-DF2. So no clear barrier over the gas was seen, but the potential may hide one further in. In rev-vdW-DF2 it takes 2.2 eV/Å to hold it there, so it's on a steep slope, and the top lies elsewhere.", "in_rev-vdW-DF2": {"apart": {"MoO2Br2*": "Mo to 3 Mo and 3 Si; Br to 1 Mo; O to 1 Mo and 1 Si (×2); Mo to a spectator's I"}, "at_the_top": {"bonds_to_the_slab_Å": {"Mo1–Si(s)": [2.46, 2.95, 3.15], "Mo1–Mo(s)": [2.69, 2.95, 3.05], "Br2–Mo(s)": [2.63], "Br2–Si(s)": [2.8], "O4–Si(s)": [1.69], "O4–Mo(s)": [2.24], "O5–Si(s)": [1.7], "O5–Mo(s)": [2.08]}, "own_bonds_Å": {"Mo1–Br3": 2.51, "Mo1–O4": 2.04, "Mo1–O5": 2.09}, "bader_charge_e": -2.43, "bader_charges_e": {"Mo1": 1.12, "Br2": -0.44, "Br3": -0.44, "O4": -1.33, "O5": -1.34}, "work_function_eV": {"the_layer_alone": 4.83, "with_it": 5.36}, "wavenumbers_cm-1": "53i 59 73 82 116 148 154 183 242 280 394 460 512 584 648", "to_the_nearest_spectators_Å": ["Mo1–I(l) 2.87", "O5–I(l) 3.11", "O4–I(l) 3.20"], "structure_Å": "Mo1 0.00 0.00 1.12; Br2 3.48 0.12 1.93; Br3 0.35 -0.43 3.56; O4 -2.00 -0.39 1.15; O5 -0.10 -2.08 1.05; Mo(s) -0.87 1.07 -1.60; Mo(s) 1.13 -0.38 -1.58; Mo(s) -1.30 -1.61 -0.59; Si(s) 1.19 1.82 -0.05; Si(s) -2.91 0.44 0.00; Si(s) 1.22 -2.47 0.05; Mo(s) 3.50 0.84 -0.60; Si(s) 5.12 -1.03 -0.03; I(l) -0.33 2.67 2.12; I(l) -1.56 -4.66 2.00; I(l) -4.46 -2.13 2.23"}}, "notes": ["In RPBE the reactant lies above the free molecule at this structure, so barriers and rates from that state mean little there."], "doubts": ["Some of these results are doubtful; see the notes after them."], "notes_on_the_results": {"doubts": ["On PET-MAD 17 of 112 starts of MoO2Br2* on the clean face broke up, so it may split as it lands. Its state is only the lowest that stayed whole."]}, "run_times": ["a search for a fragment's layers with the learned potential PET-MAD (84 atoms): 1,198 s on 16 vCPUs (AMD EPYC).", "anneals by molecular dynamics, and relaxations with a learned potential, and not DFT (80 atoms): 90 s on one shared H100.", "relaxations with a learned potential, and not DFT (80 atoms): 1 s on one shared H100.", "rev-vdW-DF2 relaxation of a slab in our DFT code, 4 runs (80 atoms): 75 to 98 s each on 16 vCPUs (AMD EPYC).", "rev-vdW-DF2 single point on a slab in our DFT code, with a search for lower electronic states, 3 runs (80 to 85 atoms): 39 to 391 s each on 16 vCPUs (AMD EPYC, Intel Xeon).", "a search for a fragment's poses with the learned potential PET-MAD (77 atoms): 1,383 s on 16 vCPUs (AMD EPYC).", "a search for a step's saddles with the learned potential PET-MAD, 3 runs (77 to 85 atoms): 792 to 1,759 s each on 16 vCPUs (AMD EPYC).", "a search for a fragment's poses among spectators with the learned potential PET-MAD (85 atoms): 605 s on 16 vCPUs (AMD EPYC).", "rev-vdW-DF2 search for a saddle and its ends in our DFT code, with the learned potential PET-MAD choosing the steps, 3 runs (85 atoms): 626 to 1,298 s each on 16 vCPUs (Intel Xeon).", "r²SCAN+rVV10 single point on a slab in our DFT code, with a search for lower electronic states, 2 runs (80 to 85 atoms): 170 to 393 s each on 16 vCPUs (AMD EPYC, Intel Xeon).", "optB88-vdW single point on a slab in our DFT code, with a search for lower electronic states, 2 runs (80 to 85 atoms): 84 to 115 s each on 16 vCPUs (AMD EPYC, Intel Xeon).", "RPBE single point on a slab in our DFT code, with a search for lower electronic states, 2 runs (80 to 85 atoms): 39 to 51 s each on 16 vCPUs (AMD EPYC).", "rev-vdW-DF2 force constants of an adsorbate by finite differences in our DFT code (85 atoms): 646 s on 16 vCPUs (Intel Xeon)."]}